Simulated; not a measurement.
{"subject": "Diffusion of one Pb adatom on Fe(110)", "series": ["Adatoms on Fe(110), in which the adatom changes", "Pb adatoms on metals' bcc (110) faces, in which the substrate's metal changes"], "substrate": "The cell has Fe₆₄ and one adatom, in 9.91 × 9.91 Å at 109°, and is 21.6 Å high. It was cut from the bcc crystal (a = 2.861 Å in RPBE), with close-packed rows along x, and its lowest 32 atoms are held. In RPBE the slab's moments of over 0.3 μB are all parallel. The clean slab was relaxed in each semilocal method, also from one random shake, which found nothing lower by over 0.02 eV. No other reconstruction was tried, whatever the real face does.", "method": {"RPBE": "Plane-wave PAW in the DFT code, with a cutoff of 420 eV (the middle of a smooth one), 3 × 3 k-points centred on Γ, Gaussian smearing of 0.15 eV extrapolated to zero, and a dipole correction. Spin is collinear, with a free moment. Each site and saddle is converged to 0.03 eV/Å on DFT's own forces, and each saddle's DFT curvature along its path is negative or nearly zero, unless a doubt says otherwise. Forces had an SCF tolerance of 1e-6 eV an atom, which is looser than the default. Each energy had the default, and the program's search for lower electronic states. In a magnetic slab that search keeps the order of the slab's moments.", "r²SCAN+rVV10": "Converged in the same way at its own lattice constant (-0.2%), with a cutoff of 510 eV. Its points began at RPBE's, and it had no search of its own for other sites or paths.", "search": "The learned potential PET-OMat-S v1.0.0, corrected to this case's 9 RPBE points, proposed the structures. From 6 unlike places it found 1 site and traced 2 paths between sites, and 5 exchanges with one surface atom, of which DFT followed the lowest if it came within about 0.6 eV of the hops. Every energy here is DFT's, but which sites a saddle joins, and the stability of each point in other directions, rest on that corrected potential. An exchange that DFT didn't follow can still end far below the adatom's lowest site.", "left_out": "The energies have no zero-point or thermal part, and no spin–orbit coupling. The cell is neutral, and the surface has no defects but those named."}, "known_errors": ["Against 87 measured barriers on flat faces, mostly of metals, r²SCAN+rVV10's median error is 26% (0.08 eV), more often too high than too low, which misses our mark of 20%. Between cases that share an adatom or a substrate and differ by over 0.1 eV, it has the right order in 169 of 186 pairs, with a mean error of 47% of the mean difference. The measurements have errors too, and those of different laboratories sometimes differ severalfold. On the 67 that all three have, the median errors are 25% in r²SCAN+rVV10, 26% in PBEsol and 19% in RPBE.", "Against 26 measured adsorption energies of metal atoms, nearly all on metals, r²SCAN+rVV10's median error is 26% (0.53 eV; always guessing the measured median gives 15%), and it binds too strongly in 21. That misses our mark of 10%.", "A harder search from other starts, begun on another potential, was made for 24 random cases of this sort. It changed none of 31 barriers by over 0.03 eV, and 2 more had a value in only one of the searches. Rearranged structures are only met by chance, and it met one over 0.1 eV below the usual search's lowest in 1 of those cases. In one its lowest site was 1.6 eV (20%) higher.", "In 15 random cases on flat metals, two more layers with a finer k-mesh and more vacuum changed barriers by a mean of 0.01 eV (2% of their mean size) and at most 0.03 eV, and adsorption energies by a mean of 0.04 eV (1% or less of their mean size) and at most 0.14 eV. In 1 case the larger cell gave no barrier. In one more the two cells' lowest sites were unlike structures, 2.8 eV apart.", "In 11 random cases on flat metals, a wider cell changed barriers by a mean of 0.01 eV (3% of their mean size) and at most 0.07 eV, and adsorption energies by a mean of 0.04 eV (1% of their mean size) and at most 0.11 eV. In one more the two cells' lowest sites were unlike structures, 1.1 eV apart."], "meanings": "An adsorption energy is from the clean slab and the free atom, and is negative where the atom binds. A barrier for hopping is the highest saddle on the lowest route that was found from the adatom's lowest site to a copy of it, less that site's energy. A structure counts as rearranged, and not as a site, if an atom of the slab has left its place, or if the adatom lies over 2 Å below where it would touch the slab from above (by covalent radii).", "energies_eV": {"barrier for hopping, in the easiest direction": {"RPBE": 0.073, "r²SCAN+rVV10": 0.093}, "adsorption energy": {"RPBE": -3.474, "r²SCAN+rVV10": -4.135}}, "rates_per_second": {"about": "At 25, 100, 250 and 400 °C, for crossing one copy of that saddle from the site that its barrier counts from, by transition-state theory with no tunnelling or recrossing. Every method takes RPBE's prefactors, which treat the adatom alone, on a held slab, as a quantum harmonic oscillator. The prefactors haven't been checked against measurements, and an error of 0.1 eV in a barrier changes a rate 49-fold at 25 °C and 5.6-fold at 400 °C.", "hopping, in the easiest direction": {"prefactor": "7.0e11, 7.0e11, 7.0e11, 7.0e11 (from vibrations of 0.6, 1.0 and 2.7 THz at the site, and 0.8 and 2.9 THz across the saddle)", "RPBE": "4.1e10, 7.2e10, 1.4e11, 2.0e11", "r²SCAN+rVV10": "1.9e10, 3.9e10, 8.9e10, 1.4e11"}}, "routes_in_RPBE": {"barrier for hopping, in the easiest direction": "Routes of this height span the whole plane. On the corrected potential one of them has 1 move, of 2.5 Å, and advances by (0.8, -2.3) Å."}, "sites_and_saddles_in_RPBE": {"lowest site": {"place": "a long bridge (the lattice's own site)", "nearest_neighbours_A": "2 Fe at 2.76, 1 Fe at 3.00, 1 Fe at 3.03", "height_over_the_clean_slab's_outermost_atom_A": 2.29, "most_displaced_atom_of_the_slab": "Fe, by 0.06 Å", "adatom's_Bader_charge_e": 0.23, "adatom's_Hirshfeld_moment_muB_along_the_top_layer's": -0.28, "change_in_the_work_function_eV": -0.29, "atoms_around_the_adatom_A": "Pb 0.00 0.00 0.00; Fe 0.87 1.18 -2.33; Fe -0.82 -1.22 -2.33; Fe -1.59 1.13 -2.28; Fe 1.64 -1.16 -2.27; Fe 0.03 3.49 -2.26; Fe -3.28 -1.19 -2.26; Fe 3.33 1.15 -2.26; Fe 0.02 -3.52 -2.26"}, "saddle of the hop": {"energy_over_the_lowest_site_eV": 0.073, "place": "a short bridge", "nearest_neighbours_A": "2 Fe at 2.72", "height_over_the_clean_slab's_outermost_atom_A": 2.35, "most_displaced_atom_of_the_slab": "Fe, by 0.07 Å", "adatom's_Bader_charge_e": 0.25, "adatom's_Hirshfeld_moment_muB_along_the_top_layer's": -0.29, "change_in_the_work_function_eV": -0.34, "adatom's_rough_share_of_the_motion_along_the_path": 0.99, "atoms_around_the_adatom_A": "Pb 0.00 0.00 0.00; Fe -1.25 0.00 -2.42; Fe 1.25 0.00 -2.42; Fe 0.41 2.31 -2.31; Fe -0.41 -2.31 -2.31; Fe -2.06 2.32 -2.33; Fe 2.06 -2.32 -2.33"}}, "clean_surface": {"work_function_eV": {"RPBE": 4.62, "r²SCAN+rVV10": 4.99}, "top_layer's_d_band_centre_from_the_Fermi_level_eV": {"RPBE": {"Fe": -0.7}}, "largest_Hirshfeld_moment_of_an_atom_muB": {"RPBE": 2.73, "r²SCAN+rVV10": 2.88}}, "free_atom": {"moment_muB": {"RPBE": 2.0, "r²SCAN+rVV10": 2.0}}, "run_times": ["r²SCAN+rVV10 relaxation of a bulk metal in the DFT code (1 atoms): 10 s on 8 vCPUs (AMD EPYC).", "r²SCAN+rVV10 relaxation of a clean slab (64 atoms): 313 s on 16 vCPUs (AMD EPYC).", "RPBE relaxation of a bulk metal in the DFT code (1 atoms): 7 s on 8 vCPUs (AMD EPYC).", "RPBE relaxation of a clean slab, 2 runs (64 atoms): 170 to 349 s each on 16 vCPUs (Intel Xeon).", "search for sites and paths on the learned potential PET-OMat-S v1.0.0 (65 atoms): 129 s on 8 vCPUs (Intel Xeon).", "RPBE single points that steer the search in the DFT code, 2 runs (65 atoms): 13 to 15 s each on one H100.", "search for sites and paths on the learned potential PET-OMat-S v1.0.0, corrected to the DFT points so far, 2 runs (65 atoms): 118 to 343 s each on 8 vCPUs (Intel Xeon).", "RPBE points that settle a minimum, and its search for lower states, in the DFT code (65 atoms): 39 s on one H100.", "RPBE points that settle a saddle, and its search for lower states, in the DFT code (65 atoms): 33 s on one H100.", "RPBE single point of a clean slab, with the search for lower states, in the DFT code (64 atoms): 142 s on 16 vCPUs (AMD EPYC).", "RPBE states of a free atom in the DFT code (1 atoms): 34 s on 8 vCPUs (AMD EPYC).", "RPBE single points for the adatom's vibrations in the DFT code, 2 runs (65 atoms): 27 to 39 s each on one H100.", "r²SCAN+rVV10 single point of a clean slab, with the search for lower states, in the DFT code (64 atoms): 958 s on 16 vCPUs (Intel Xeon).", "r²SCAN+rVV10 states of a free atom in the DFT code (1 atoms): 174 s on 8 vCPUs (AMD EPYC).", "r²SCAN+rVV10 points that settle a minimum, and its search for lower states, in the DFT code (65 atoms): 54 s on one H100.", "r²SCAN+rVV10 points that settle a saddle, and its search for lower states, in the DFT code (65 atoms): 62 s on one H100."]}